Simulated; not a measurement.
{"formula": "Cs4Be3O5", "space_group": "C2/c", "property": "relaxed structure and formation energy", "method": {"name": "r²SCAN", "program": "dft", "known_error": "On oxides and halides in our tests, it missed measured formation enthalpies by 0.07 eV per atom and volumes by 1% on average. Its competing phases and elements may have used any of our builds. Put on one zero, their energies agreed within 0.13 meV per atom in nine of ten, but about one magnetic run in fifty ended in another state."}, "notes": ["A learned potential took the relaxation's first steps, and DFT finished it. No distortion of lower symmetry was looked for, except any that an order of spins or orbitals brings, so the crystal may be unstable against one.", "The hull is built from a list of measured and predicted phases of these elements, in the same method. Most of those were relaxed by a learned potential and then loosely by DFT, which in a few left the potential's cell as it was.", "A label such as Cs1 counts that element's sites, in the structure's order.", "The formation energy is relative to bcc Cs, hcp Be and O₂ molecules.", "Our list of phases has no other structure of this formula, so none was compared.", "The gap in r²SCAN is typically 20 to 30% too narrow, by our tests."], "values": {"formation_energy_eV_per_atom": -2.132, "energy_above_hull_meV_per_atom": 9, "cohesive_energy_eV_per_atom": 4.49, "band_gap_eV": 3.96, "gap_is_direct": false, "least_direct_gap_eV": 4.01, "density_g_per_cm3": 4.74, "volume_Å3_per_atom": 18.66, "magnetic_order": "none", "dimensions_of_bonding": 3, "is_polar": false, "nearest_neighbours_Å": {"Be–O": 1.53, "Cs–O": 2.89}, "neighbours": {"Cs1": "7 O at 3.00 to 3.63 Å, 4 Be at 3.48 to 3.61 Å and 5 Cs at 3.57 to 3.72 Å [3 more O at 4.27 to 4.36 Å]", "Cs2": "5 O at 2.89 to 3.27 Å [1 more O at 3.77 Å]", "Be1": "4 O (2 at 1.68 and 2 at 1.69 Å) [BeO₄ tetrahedron, angles 93 to 119°]", "Be2 and Be3": "3 O at 1.53 to 1.57 Å [BeO₃ trigonal plane]", "O1": "2 Be at 1.53 and 1.54 Å (180° apart) and 4 Cs (2 at 3.27 and 2 at 3.51 Å)", "O2": "2 Be at 1.57 and 1.68 Å (82° apart) and 4 Cs (1 at 2.89, 2 at 3.00 and 1 at 3.09 Å)", "O3": "2 Be at 1.56 and 1.69 Å (82° apart) and 6 Cs at 2.97 to 3.63 Å"}, "shortest_distances_of_other_pairs_Å": {"Be–Be": 2.14, "Cs–Be": 3.37}, "lowest_mixture_of_other_formulas": [{"formula": "Cs2Be2O3", "space_group": "Pnma", "share_of_atoms": 0.583, "formation_energy_eV_per_atom": -2.272, "structure_is_by_analogy": true}, {"formula": "Cs2BeO2", "space_group": "P2_1/c", "share_of_atoms": 0.417, "formation_energy_eV_per_atom": -1.956, "structure_is_from": "the Materials Project"}], "energy_above_that_mixture_meV_per_atom": 9}, "structure": {"cell": {"a": 11.501, "b": 7.349, "c": 11.962, "beta": 117.65}, "sites": [["Cs", "8f", 0.1615, 0.0989, 0.0691], ["Cs", "8f", 0.1654, 0.397, 0.5944], ["Be", "4e", 0, 0.0272, 0.25], ["Be", "4e", 0, 0.318, 0.25], ["Be", "4e", 0, 0.7366, 0.25], ["O", "4e", 0, 0.5277, 0.25], ["O", "8f", 0.0543, 0.1837, 0.3652], ["O", "8f", 0.1063, 0.1318, 0.749]], "relaxed_in": "r²SCAN", "before_relaxation": {"source": "a calculated one from the Open Quantum Materials Database", "space_group": "C2/c", "cell": {"a": 11.331, "b": 7.36, "c": 11.901, "beta": 117.98}, "sites": [["Cs", "8f", 0.1635, 0.1008, 0.069], ["Cs", "8f", 0.1643, 0.3959, 0.5938], ["Be", "4e", 0, 0.0257, 0.25], ["Be", "4e", 0, 0.3177, 0.25], ["Be", "4e", 0, 0.7354, 0.25], ["O", "4e", 0, 0.527, 0.25], ["O", "8f", 0.0541, 0.1829, 0.3664], ["O", "8f", 0.1093, 0.1326, 0.7507]]}}, "notes_on_the_results": {"notes": ["Through its 4 O, Be1 shares edges with 2 Be. Through their 3 O, Be2 and Be3 each share an edge with 1 Be, and a corner with 1 Be (Be–O–Be 180°). That count leaves out Cs.", "The relaxed crystal is itself among the listed phases, one built by analogy with a form of K₄Be₃O₅.", "No moments survive from a start with parallel spins.", "The band gap is indirect, from a point near k = (0.41, 0, −0.59) to Γ. The least direct gap lies at Γ. Here k is in the reciprocal axes of the conventional cell."]}, "run_times": {"relaxation_and_ground_state": ["The learned potential PET-MAD, first guess at the structure, which DFT may not use (24 atoms): 15 s on 4 vCPUs (AMD EPYC).", "r²SCAN single point, 2 runs (24 atoms): 5 s (24 k-points, spin-polarised) and 5 s (96 k-points) on 16 vCPUs (AMD EPYC).", "r²SCAN relaxation (24 atoms, 24 k-points, 5 steps): 12 s on 16 vCPUs (Intel Xeon).", "r²SCAN single point with band energies, 3 runs (24 atoms, 24 k-points): from 7 s (bands at 61 k-points) to 12 s (bands at 17 k-points) on 16 vCPUs, summing to 29 s.", "Together these used 15 vCPU-minutes."]}}